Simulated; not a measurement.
{"formula": "ScMg2Zn", "space_group": "Cmcm", "property": "orbital make-up of the electronic states", "method": {"name": "r²SCAN, with Löwdin's projections of the states", "program": "our DFT code", "known_error": "In our tests on 61 crystals, our DFT code and VASP agreed within 0.05 eV on a centre and 1 point on a share nine times in ten, but another choice of orbitals often changes a share by 10 to 60% of itself, and typically moves a centre by 0.1 eV, or by 0.3 for an early metal's d and 0.7 for a metal's p."}, "notes": ["Our DFT code projects the states on free atoms' orbitals, made orthogonal by Löwdin's method, and our own script averages over energy, so counts and shares are approximate.", "A shell's centre is the mean energy of the middle 80% of its filled states, over all its element's atoms, and its marks are the means around their 10% and 90% points. Its count includes its share of the bonds, so a formally empty shell has one too.", "In our tests against measurement (in arXiv:1505.05245 and arXiv:2007.11150), r²SCAN put the d states of Zn and Cd 1.6 to 3.2 eV too high.", "Energies are from the Fermi level, and states are counted down to −17 eV. A shell may have gaps between its marks, so its centre is a mean and needn't be a level. Weight in a distant band can pull a mark far out, and the centre too.", "Densities of states are of both spins, and are converged to about 5%, except beside narrow peaks and in dips. Those at the Fermi level are averaged over about 0.1 eV, so beside a steep edge they take in its tail.", "The rest of the states lies in shells that aren't named, such as most elements' outer s, or in no orbital, as between the atoms. Most metals' empty p shells aren't projected on, so their neighbours' counts and shares take in part of that weight.", "The d shell of Sc is wide enough to take in part of the neighbours' states, so its weight in the filled states and at the Fermi level can be too high."], "caution": "The crystal's structure or ground state is in some doubt; see the notes after the results.", "values": {"filled_shells": {"Sc 3d": {"electrons_per_atom": 2.3, "centre_eV": -1.14, "lower_mark_eV": -3.5, "upper_mark_eV": -0.1}, "Zn 3d": {"electrons_per_atom": 10.0, "centre_eV": -7.09, "lower_mark_eV": -7.1, "upper_mark_eV": -7.0}}, "states_at_the_fermi_level_per_eV_per_atom": 0.56, "mean_states_per_eV_per_atom_in_ranges_from_the_fermi_level": {"−1.5 to 0 eV": 0.58, "−0.3 to 0 eV": 0.71, "0 to 0.3 eV": 0.47, "0 to 1.5 eV": 0.55}, "shares_at_the_fermi_level_percent": {"Sc 3d": 62, "the rest": 38}, "states_at_the_fermi_level_per_eV_per_atom_of_its_element": {"Sc 3d": 1.37, "Zn 3d": 0.01}}, "structure": {"cell": {"a": 5.975, "b": 11.129, "c": 4.787}, "sites": [["Sc", "4c", 0, 0.1856, 0.25], ["Mg", "8g", 0.2463, 0.4242, 0.25], ["Zn", "4c", 0, 0.6688, 0.25]], "relaxed_in": "r²SCAN", "starting_structure": "a calculated one from the Open Quantum Materials Database"}, "ground_state": {"method": "r²SCAN", "program": "our DFT code", "energy_above_hull_meV_per_atom": 59, "magnetic_order": "none"}, "notes_on_the_results": {"notes": ["Within 1.5 eV of the Fermi level the density of states, per eV and atom and averaged over about 0.1 eV, is highest (0.91) at the upper end of that range. Within 1.5 eV of the Fermi level it is lowest (0.38) at +0.65 eV.", "The remaining notes are on the crystal's structure and ground state.", "Another structure of this formula, one from Alexandria in space group I4/mmm, lies 47 meV per atom below the crystal."]}, "run_times": {"this_property": ["Our DFT code, r²SCAN single point with density of states (8 atoms, 392 k-points, 2,366-point k-mesh for the density of states): 11 s on 16 vCPUs (AMD EPYC)."]}}